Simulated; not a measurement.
{"formula": "Cs4Rb3NaBr8", "space_group": "R-3m", "property": "spin–orbit splittings at the band edges", "method": {"name": "r²SCAN with spin–orbit coupling", "program": "dft", "known_error": "In our tests on 11 semiconductors with no atom heavier than tellurium, r²SCAN's split-off energies were typically 5% under the measured ones (in Carrier and Wei, arXiv:cond-mat/0403409), while its gaps are usually too narrow, and its spin splittings have had only one test against measurement (Sakano et al., arXiv:1205.3005)."}, "notes": ["The bands, and so the gap, were made self-consistent with spin–orbit coupling, with no atom moved.", "The crystal has an inversion, which with time reversal keeps every level twofold, so no band's spins are split.", "The remaining notes are on the crystal's structure and ground state.", "The gap of a halide in r²SCAN+rVV10 is typically 25 to 35% too narrow, by our tests."], "caution": "Some of these results are doubtful; see the notes after them.", "structure": {"cell": {"a": 9.747, "c": 24.264}, "sites": [["Cs", "3a", 0, 0, 0], ["Cs", "9e", 0.5, 0, 0], ["Rb", "9d", 0.5, 0, 0.5], ["Na", "3b", 0, 0, 0.5], ["Br", "6c", 0, 0, 0.2444], ["Br", "18h", 0.158, 0.842, 0.5739]], "relaxed_in": "r²SCAN+rVV10", "starting_structure": "a calculated one from the Alexandria database"}, "values": {"r²SCAN_gap_without_the_coupling_eV": 4.82, "r²SCAN_gap_with_the_coupling_eV": 4.66, "valence_top_at": "Γ", "conduction_bottom_at": "Γ", "valence_spin_splitting_meV": 0, "valence_spin_splitting_coefficient_α_eV_Å": 0, "conduction_spin_splitting_meV": 0, "conduction_spin_splitting_coefficient_α_eV_Å": 0}, "ground_state": {"method": "r²SCAN+rVV10", "program": "dft", "energy_above_hull_meV_per_atom": 48, "magnetic_order": "none"}, "notes_on_the_results": {"notes": ["Without the coupling, the valence edge at Γ has three levels within 18 meV. With it, the second pair of levels there lies 18 meV lower than the first, and the third 71 meV lower. The closest fit to one threefold level has a split-off energy of 60 meV. That doesn't count as a value, since without the coupling another level lies only 60 meV beyond them, and may be among those pairs.", "Without the coupling, the conduction edge isn't a threefold level that lies clear of the other bands, so it gets no split-off energy."]}, "run_times": {"this_property": ["r²SCAN single point, 2 runs (16 atoms): 9 s (16 k-points) and 18 s (4×4×4 k-mesh) on 4 vCPUs (AMD EPYC).", "r²SCAN single point with band energies (16 atoms, 16 k-points, bands at 26 k-points): 21 s on 16 vCPUs (AMD EPYC).", "r²SCAN single point with band energies (16 atoms, 16 k-points, bands at 4 k-points): 16 s on 4 vCPUs (Intel Xeon).", "r²SCAN+SOC single point with band energies (16 atoms, 16 k-points, with a search for the band edges over many further k-points): 9 s on 16 vCPUs (AMD EPYC).", "Together these used 11 vCPU-minutes."]}}